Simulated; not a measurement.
{"formula": "Nb3CP", "space_group": "Cmcm", "property": "orbital make-up of the electronic states", "method": {"name": "r²SCAN, with Löwdin's projections of the states", "program": "our DFT code", "known_error": "In our tests on 61 crystals, our DFT code and VASP agreed within 0.05 eV on a centre and 1 point on a share nine times in ten, but another choice of orbitals often changes a share by 10 to 60% of itself, and typically moves a centre by 0.1 eV, or by 0.3 for an early metal's d and 0.7 for a metal's p."}, "notes": ["Our DFT code projects the states on free atoms' orbitals, made orthogonal by Löwdin's method, and our own script averages over energy, so counts and shares are approximate.", "A shell's centre is the mean energy of the middle 80% of its filled states, over all its element's atoms, and its marks are the means around their 10% and 90% points. Its count includes its share of the bonds, so a formally empty shell has one too.", "Energies are from the Fermi level, and states are counted down to −17 eV. A shell may have gaps between its marks, so its centre is a mean and needn't be a level. Weight in a distant band can pull a mark far out, and the centre too.", "Densities of states are of both spins, and are converged to about 5%, except beside narrow peaks and in dips. Those at the Fermi level are averaged over about 0.1 eV, so beside a steep edge they take in its tail.", "The rest of the states lies in shells that aren't named, such as most elements' outer s, or in no orbital, as between the atoms. Most metals' empty p shells aren't projected on, so their neighbours' counts and shares take in part of that weight."], "structure": {"cell": {"a": 3.341, "b": 10.472, "c": 8.062}, "sites": [["Nb", "4c", 0, 0.0697, 0.25], ["Nb", "8f", 0, 0.364, 0.0586], ["C", "4a", 0, 0, 0], ["P", "4c", 0, 0.745, 0.25]], "relaxed_in": "r²SCAN", "starting_structure": "a calculated one, made by putting other elements into a structure from the Materials Project or the Crystallography Open Database and relaxing it with the learned potential PET-OMat"}, "values": {"filled_shells": {"Nb 4d": {"electrons_per_atom": 4.2, "centre_eV": -3.3, "lower_mark_eV": null, "upper_mark_eV": -0.7}, "C 2p": {"electrons_per_atom": 3.2, "centre_eV": -4.49, "lower_mark_eV": -6.1, "upper_mark_eV": -2.7}, "P 3p": {"electrons_per_atom": 3.5, "centre_eV": -5.15, "lower_mark_eV": -6.7, "upper_mark_eV": -3.1}}, "states_at_the_fermi_level_per_eV_per_atom": 0.54, "mean_states_per_eV_per_atom_in_ranges_from_the_fermi_level": {"−1.5 to 0 eV": 0.37, "−0.3 to 0 eV": 0.49, "0 to 0.3 eV": 0.56, "0 to 1.5 eV": 0.62}, "shares_at_the_fermi_level_percent": {"Nb 4d": 84, "C 2p": 5, "P 3p": 4, "the rest": 6}, "states_at_the_fermi_level_per_eV_per_atom_of_its_element": {"Nb 4d": 0.76, "C 2p": 0.14, "P 3p": 0.11}}, "ground_state": {"method": "r²SCAN", "program": "our DFT code", "energy_above_hull_meV_per_atom": 13, "magnetic_order": "none"}, "notes_on_the_results": {"notes": ["Part of Nb 4d lies far down, among the s bands, which pull its lower mark down to −7.9 eV, so that isn't given as a value.", "Within 1.5 eV of the Fermi level the density of states, per eV and atom and averaged over about 0.1 eV, is highest (0.79) at the upper end of that range. Within 1.5 eV of the Fermi level it is lowest (0.25) at −1.20 eV."]}, "run_times": {"this_property": ["Our DFT code, r²SCAN single point with density of states (10 atoms, 605 k-points, 3,528-point k-mesh for the density of states): 25 s on 16 vCPUs (AMD EPYC)."]}}